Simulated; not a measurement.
{"formula": "NaAu2Sb2", "space_group": "C2/m", "property": "Bader charges", "method": {"name": "r²SCAN+rVV10, with Bader's analysis of the density", "program": "our DFT code", "known_error": "In our tests on over 100 crystals, our DFT code's and VASP's mean charges of an element differed by 0.01 e in the median, and by about 0.3 e at most, in perchlorates, where our DFT code's match a calculation with all the electrons."}, "notes": ["A Bader charge is not an oxidation state: in a salt it's usually smaller, and in an alloy it also counts how the atoms share the space.", "Our own script averages the atoms' charges, and gives any maximum of the density on a bond between two like atoms of a non-metal or metalloid to those atoms.", "Electrons between the atoms, as in an electride, count as an atom's unless the density has a maximum there.", "The values leave out spin–orbit coupling."], "structure": {"cell": {"a": 11.957, "b": 4.551, "c": 5.009, "beta": 116.5}, "sites": [["Na", "2a", 0, 0, 0], ["Au", "4i", 0.22, 0, 0.8234], ["Sb", "4i", 0.3766, 0, 0.4826]], "relaxed_in": "r²SCAN+rVV10", "starting_structure": "a calculated one, made by putting other elements into a structure from the Materials Project or the Crystallography Open Database and relaxing it with the learned potential PET-OMat"}, "values": {"mean_charges_e": {"Na": 0.85, "Au": -0.54, "Sb": 0.11}, "mean_basin_volumes_Å3": {"Na": 10.1, "Au": 26.2, "Sb": 29.7}}, "ground_state": {"method": "r²SCAN+rVV10", "program": "our DFT code", "energy_above_hull_meV_per_atom": 30, "magnetic_order": "none"}, "run_times": {"this_property": ["Our DFT code, r²SCAN+rVV10 single point with Bader charges (5 atoms, 768 k-points): 18 s on 16 vCPUs (Intel Xeon)."]}}